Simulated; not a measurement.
{"formula": "Fe2SiO4", "space_group": "Pnma", "property": "relaxed structure and ground state", "method": {"name": "LAK", "program": "VASP 6.6.1", "in_general": "The crystal is relaxed with density functional theory in VASP, a plane-wave PAW code, using LAK, a meta-GGA functional, with spin. DFT starts from a learned potential's guess (PET-MAD or PET-OMat) where that lies near the starting structure, and from the starting structure too where the guess goes far. A few collinear magnetic orders are tried wherever a moment survives, and the relaxation keeps the starting symmetry unless such an order lowers it. All this is at 0 K, for perfectly ordered crystals, without zero-point energy, spin–orbit coupling, a Hubbard U or long-range dispersion forces. VASP gives the energies, forces and stresses, and our own optimiser moves the atoms and the cell, with the stress corrected for the finite cutoff."}, "values": {"volume_Å3_per_atom": 11.17, "density_g_per_cm3": 4.33, "formation_energy_eV_per_atom": -2.088, "band_gap_eV": 0.63, "least_direct_gap_eV": 0.68, "magnetic_order": "antiferromagnetic", "net_spin_moment_μB_per_formula_unit": 0.0, "largest_atomic_spin_moment_μB": 3.48}, "structure": {"cell": {"a": 10.576, "b": 6.106, "c": 4.843}, "sites": [["Fe", "4a", 0, 0, 0], ["Fe", "4c", 0.2181, 0.25, 0.4879], ["Si", "4c", 0.4015, 0.25, 0.9355], ["O", "4c", 0.0436, 0.25, 0.7054], ["O", "4c", 0.4093, 0.25, 0.2714], ["O", "8d", 0.1665, 0.5365, 0.2968]], "relaxed_in": "LAK", "starting_structure": "a measured one from the Crystallography Open Database", "before_relaxation": {"space_group": "Pnma", "cell": {"a": 10.471, "b": 6.086, "c": 4.818}, "sites": [["Fe", "4a", 0, 0, 0], ["Fe", "4c", 0.22, 0.25, 0.4853], ["Si", "4c", 0.4025, 0.25, 0.9292], ["O", "4c", 0.0471, 0.25, 0.7076], ["O", "4c", 0.4072, 0.25, 0.2687], ["O", "8d", 0.1637, 0.5383, 0.2884]]}}, "measured": ["Measured at 293 K: a = 10.471 Å, b = 6.086 Å and c = 4.818 Å (Smyth, American Mineralogist 60, 1092, 1975; COD 9000469). The relaxed volume is 1.9% larger. In the measured cell, the relaxed fractional coordinates put every atom within 0.06 Å of its measured place."], "notes_on_the_results": {"notes": ["Relaxed Fe₂SiO₄: space group Pnma, 28 atoms in the primitive cell, 11.17 Å³ per atom, 4.33 g/cm³", "Neighbours: Fe1 has 6 O (2 at 2.12, 2 at 2.14 and 2 at 2.28 Å) [FeO₆ octahedron, angles 71 to 109°]. Fe2 has 6 O at 2.05 to 2.33 Å [FeO₆ octahedron, uneven bonds, angles 68 to 117°]. Si has 4 O (3 at 1.63 and 1 at 1.65 Å) [SiO₄ tetrahedron, angles 103 to 116°]. O1 has 1 Si at 1.65 Å and 3 Fe (1 at 2.12 and 2 at 2.14 Å). O2 has 1 Si at 1.63 Å and 3 Fe (2 at 2.12 and 1 at 2.28 Å). O3 has 1 Si at 1.63 Å and 3 Fe (1 at 2.05, 1 at 2.28 and 1 at 2.33 Å). The shortest Fe–Si distance is 2.80 Å, Fe–Fe 3.05 Å and Si–Si 3.75 Å.", "Formation energy: −2.088 eV per atom, from ferromagnetic bcc Fe (space group Im-3m), Si (space group Fd-3m) and O₂ molecules.", "Magnetism: antiferromagnetic, with no net moment. Spins are parallel out to 3.35 Å, and opposed in all of the Fe1–Fe2 pairs at 3.64 Å and in all at 3.71 Å. The spins form alternating (001) layers, 2.4 Å apart. The moments within atomic spheres, whose radii are about 0.4 of each atom's shortest bond and so grow with it, are Fe1 ±3.48, Fe2 ±3.44, O1 ±0.04, O2 ±0.11 μB.", "This is the lowest state found from 32 collinear starts. On the structure relaxed from parallel spins, rougher runs with fewer k-points give the states these energies in meV per Fe, by the share of pairs that are opposed: this order (none of Fe1–Fe1 at 3.06 Å, none of Fe1–Fe2 at 3.36 Å, all at 3.64 Å and all of Fe1–Fe1 at 5.82 Å), −16.4; half of Fe1–Fe1 at 3.06 Å, 1/4 of Fe1–Fe2 at 3.36 Å, 3/4 at 3.64 Å and half of Fe1–Fe1 at 5.82 Å, −12.0; none of Fe1–Fe1 at 3.06 Å, half of Fe1–Fe2 at 3.36 Å, half at 3.64 Å and none of Fe1–Fe1 at 5.82 Å, −10.2; all of Fe1–Fe1 at 3.06 Å, half of Fe1–Fe2 at 3.36 Å, half at 3.64 Å and none of Fe1–Fe1 at 5.82 Å, −9.2; parallel, 0. With each relaxed and with the full k-points, this state lies 16.9 meV per Fe below parallel spins. The list leaves out further states, from −10.1 up.", "Band gap (LAK): 0.63 eV, indirect, from the zone-boundary point k = (0, 0, 0.5) to the zone-boundary point k = (0.5, 0, 0). The least direct gap is 0.68 eV, at the zone-boundary point k = (0, 0, 0.5). Here k is in the reciprocal axes of the conventional cell."]}, "run_times": {"this_calculation": ["The learned potential PET-OMat, first guess at the structure, which DFT may not use (28 atoms): 15 s on 4 vCPUs (AMD EPYC).", "VASP, LAK single point, 6 runs (28 atoms, light settings): from 24 min (36 k-points) to 35 min (36 k-points, spin-polarised) on 4 vCPUs, summing to 3.0 h.", "VASP, LAK single point, 31 runs (spin-polarised): from 4.4 min to 41 min (both of those: 28 atoms, 36 k-points, light settings) on 16 vCPUs, summing to 6.9 h.", "The learned potential PET-OMat, finite-difference Hessian to precondition DFT's relaxation, 2 runs (28 atoms): 6 to 20 s each on 4 vCPUs (AMD EPYC).", "VASP, LAK relaxation, 2 runs (28 atoms, 36 k-points, spin-polarised): 23 min (3 steps) and 31 min (4 steps) on 16 vCPUs.", "VASP, LAK single point with band energies (28 atoms, 90 k-points, bands at 166 k-points, spin-polarised): 39 min on 32 vCPUs (Intel Xeon).", "Together these used 158 vCPU-hours."]}}